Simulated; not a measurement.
{"formula": "CsDyS4", "space_group": "P4/nbm", "property": "point defect", "of": {"defect": "S vacancy"}, "method": {"name": "HSE06 supercell at one k-point, with the atoms held where r²SCAN+rVV10 left them after a search in PBEsol, and corrected for its size", "program": "VASP 6.6.1, with our DFT code for the band gap and the permittivities, and pydefect 0.10.1 for the correction", "known_error": "Seven anion vacancies' levels were 0.5 eV from measured ones on average."}, "notes": ["Charges from +2 to −2 were calculated, in a supercell of 48 atoms whose images lie 11.9 Å apart. There, at one mean-value k-point, away from Γ, VASP relaxed eight defect structures with PBEsol, and then, with r²SCAN+rVV10, the best at each charge that the defect held. A relaxation stops, often at its first step in the second functional, once it is predicted to gain under 4 meV more in the first or 8 meV in the second, and that gain is counted. One that runs out of steps may have up to 50 meV left. The size correction (after Kumagai and Oba) uses a static permittivity of 7.0 to 10.0 by axis.", "Only the nearest neighbours are listed, so longer bonds may be left out.", "The remaining notes are on the crystal's structure and ground state.", "Dy is calculated as trivalent, with its 4f electrons held in the core, so their moment and levels are left out. Its PAW file is pslibrary's, regenerated with an added f projector that was set by agreement with VASP.", "The gap in r²SCAN+rVV10 is typically 20 to 30% too narrow, by our tests."], "caution": "Some of these results are doubtful; see the notes after them.", "structure": {"origin_choice": 2, "cell": {"a": 5.931, "c": 8.568}, "sites": [["Cs", "2a", 0.25, 0.25, 0], ["Dy", "2b", 0.25, 0.25, 0.5], ["S", "8m", 0.1245, 0.8755, 0.3125]], "relaxed_in": "r²SCAN+rVV10", "starting_structure": "a calculated one from the Alexandria database"}, "values": {"host_band_gap_eV": 1.99, "stable_charges": [0, -2], "further_charges_may_be_stable": true, "transition_levels": [{"charges": "0/-2", "above_valence_band_eV": 1.67, "below_conduction_band_eV": 0.32}]}, "ground_state": {"method": "r²SCAN+rVV10", "program": "our DFT code", "energy_above_hull_meV_per_atom": 2, "magnetic_order_without_4f_moments": "none"}, "notes_on_the_results": {"notes": ["VASP then ran HSE06 on three of the defect's structures and on the perfect cell, with the atoms held. Those are the states that were stable in r²SCAN or might become so, and the hybrid hasn't tested any other charge. The valence-band top is the perfect cell's highest level, moved by r²SCAN's step from its k-point to the true top, and the gap of 2.0 eV is HSE06's by our DFT code. The 4f electrons of Dy are held in the core, so any band edge, level or trapping that they would bring is left out.", "As the Fermi level rises through the gap, the defect's charge goes from 0 to −2. (0/−2) lies 1.67 eV above the valence-band top and 0.32 eV below the conduction-band bottom. It takes more than one electron at once, but there the charge −1 lies 0.09 eV higher, so near that a negative U isn't shown. No positive state was found to be stable in the gap.", "Counting from the valence-band top, the study from r²SCAN+rVV10's energies, in the same gap, has (0/−1) at 1.54 eV; (−1/−2) at 1.58 eV.", "At a charge of 0, its nearest S (at first 2.11 Å away) moves about 0.45 Å inwards. At a charge of −2, one S atom nearby moves 1.0 Å, to lie between two empty sites, and then has 4 Dy at 3.05 to 3.34 Å and 4 S at 3.09 to 3.43 Å.", "In the study in r²SCAN, the last electron at a charge of −2 is bound hardly more deeply, if at all, than one that traps itself in the perfect crystal, which gains 0.57 eV with its self-interaction avoided. So it may belong or pass to the host, and that charge may not be stable."]}, "run_times": {"this_property": ["Our DFT code, r²SCAN single point, 2 runs (12 atoms): 5 s (36 k-points) and 10 s (150 k-points) on 4 vCPUs (AMD EPYC).", "Our DFT code, r²SCAN single point with band energies (12 atoms, 36 k-points, bands at 65 k-points): 7 s on 16 vCPUs (AMD EPYC).", "Our DFT code, r²SCAN single point with band energies, 2 runs (12 atoms): 7 s (36 k-points, bands at 17 k-points) and 8 s (64 k-points, bands at 4 k-points) on 4 vCPUs (AMD EPYC).", "Our DFT code, HSE06 single point with band energies (12 atoms, 64 k-points, bands at 1 k-point): 84 s on 16 vCPUs (AMD EPYC).", "Our DFT code, r²SCAN DFPT Γ-point phonons, permittivity and Born charges with their ground state (12 atoms, 64 k-points, 64-point k-mesh for the field's response in a reduced basis, 672-point k-mesh for the sum of the electric susceptibility): 3.4 min on 16 vCPUs (AMD EPYC).", "pydefect, finite-size charge corrections, 11 runs: 2 to 3 s each on 4 vCPUs (AMD EPYC), summing to 24 s.", "Its runs, timed or not, include those on the perfect crystal, and the semilocal search for the defect's structures."]}}